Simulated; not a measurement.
{"formula": "Hf3Ni4Bi4", "space_group": "I-42m", "property": "point defect", "of": {"defect": "Bi vacancy", "site": ["Bi", "4e", 0, 0, 0.2686]}, "method": {"name": "DD-RSH-CAM supercell at one k-point, with the atoms held where r²SCAN left them after a search in PBEsol, and corrected for its size", "program": "VASP 6.6.1, with our DFT code for the band gap and the permittivities, and pydefect 0.10.1 for the correction"}, "notes": ["The remaining notes are on the crystal's structure and ground state.", "Without spin–orbit coupling, the gap in r²SCAN of a compound of Pb, Bi or Po can be far wider than the real one, as it is in PbTe and Bi₂Te₃."], "caution": "Some of these results are doubtful; see the notes after them.", "structure": {"cell": {"a": 6.18, "c": 12.161}, "sites": [["Hf", "2a", 0, 0, 0], ["Hf", "4d", 0, 0.5, 0.25], ["Ni", "8i", 0.2339, 0.2339, 0.1305], ["Bi", "4c", 0, 0.5, 0], ["Bi", "4e", 0, 0, 0.2686]], "relaxed_in": "r²SCAN", "starting_structure": "a calculated one from the Open Quantum Materials Database"}, "values": {"host_band_gap_eV": 0.33}, "ground_state": {"method": "r²SCAN", "program": "our DFT code", "energy_above_hull_meV_per_atom": 0, "magnetic_order": "none"}, "notes_on_the_results": {"notes": ["Charges from +3 to −3 were calculated, in a supercell of 55 atoms whose images lie 11.5 Å apart. There, at one mean-value k-point, away from Γ, VASP relaxed 20 defect structures with PBEsol, and then, with r²SCAN, the best at each charge that the defect held. A relaxation stops, often at its first step in the second functional, once it is predicted to gain under 4 meV more in the first or 8 meV in the second, and that gain is counted. One that runs out of steps may have up to 50 meV left. The size correction (after Kumagai and Oba) uses a static permittivity of 24 to 25 by axis. Of two sites it is on the one that is lowest at a charge of +1, by 0.12 eV in PBEsol. Its other charges were started only there, and on another site its levels may differ.", "VASP then ran DD-RSH-CAM on five of the defect's structures and on the perfect cell, with the atoms held. Those are the states that were stable in r²SCAN or might become so, and the hybrid hasn't tested any other charge. The valence-band top is the perfect cell's highest level, moved by r²SCAN's step from its k-point to the true top, and the gap of 0.3 eV is DD-RSH-CAM's by our DFT code. These values leave out spin–orbit coupling, which hardly changes the ground state's gap. DD-RSH-CAM's share of exact exchange falls from 100% at short range to 5% at long range, which is the inverse of the crystal's electronic permittivity, and is half way between at 0.4 Å. Where a band edge is made of d levels whose shell isn't full, DD-RSH-CAM's gap can be far too wide: by 1 to 3 eV in the monoxides from MnO to NiO (Liu et al., 2020, J. Phys.: Condens. Matter 32, 015502). In our tests it is 0.7 eV too wide in TiO₂, whose shell is empty, and in LiCoO₂, whose cobalt has no moment, it is 6.5 eV where HSE06 gives 4.2.", "A charge of −2 isn't counted, since its last carriers are probably the band's own, which only so small a cell holds near the defect.", "As the Fermi level rises through the gap, the defect's charge seems to go from +1 to −2. (+1/−2) isn't settled: at a charge of −1, a further hole may well be held like the one before it, but this method can't show by how much. Whatever that state's energy, the charges 0 and −2 cross 0.05 eV above the valence-band top and 0.28 eV below the conduction-band bottom. The charge of +1 may not be stable at all, since the state at a charge of −1 may lie lower.", "Counting from the valence-band top, the study from r²SCAN's energies, in HSE06's gap of 0.6 eV, has (+1/0) at 0.34 eV; (0/−1) at 0.38 eV. That puts (+1/0) 0.22 eV and (0/−1) 0.18 eV below HSE06's conduction-band bottom. Not all of that study's levels are settled.", "At a charge of +1, its 4 nearest Ni (at first 2.64 Å away) move about 0.1 Å inwards, and its 4 nearest Hf (at first 3.10 Å away) move by under 0.05 Å on average. At a charge of −2, with one unpaired electron, its 4 nearest Ni (at first 2.64 Å away) move by under 0.05 Å on average, and its 4 nearest Hf (at first 3.10 Å away) move about 0.1 Å inwards.", "In DD-RSH-CAM some of the charge is in a band at a charge of +2, so that state is left out.", "At a charge of −2, DD-RSH-CAM leaves a force of 1.3 eV/Å, net of any in the perfect cell, on an atom, so that state might gain up to some tenths of an eV by relaxing. At a charge of −2 a carrier has a wide orbital, which in so small a cell gains up to 0.09 eV too much by exchange with itself, so it may be bound that much less.", "At a charge of −2 the host's own atoms have taken moments in the hybrid, which the runs without spin lack. That can make it far too stable, so these levels and energies can't be trusted. This method has missed carriers that trap themselves on low-spin Co in its oxides, so it may miss one on Ni here, and a level near a band edge may in truth be deeper.", "These further numbers aren't settled. A state at a charge of +2 isn't counted, since some of the charge is in a band. If it is counted, then by DD-RSH-CAM's own states, at +2, +1, 0, −1 and −2, (−1/−2) lies 0.44 eV inside the valence band, and the charge is +2 throughout the gap. The energy of so spread an electron depends on the cell. At its one k-point, the perfect crystal's lowest empty level lies 0.45 eV above the conduction-band bottom, and the electron gains up to 0.09 eV by exchange with itself."], "on_the_method": {"known_error": "This sort of defect wasn't checked systematically, but donors' levels deeper than 0.1 eV were 0.4 eV from measured ones on average, and anion vacancies' 0.2 eV."}}, "run_times": {"this_property": ["Our DFT code, r²SCAN DFPT permittivity and Born charges with their ground state (11 atoms, 5×5×5 k-mesh, 7×7×7 k-mesh for the density and further k-points of its own for the field's response): 1.9 min on 16 vCPUs (Intel Xeon).", "Our DFT code, RPA@r²SCAN dielectric matrix at one q-point with its ground state (11 atoms, 4 k-points, 969 empty bands, 150 eV screening cutoff): 40 s on 16 vCPUs (Intel Xeon).", "Our DFT code, DD-RSH-CAM single point (11 atoms, 75 k-points): 2.1 min on 16 vCPUs (Intel Xeon).", "Our DFT code, DD-RSH-CAM's screened stand-in single point with band energies (11 atoms, 75 k-points, bands at 8 k-points): 5.0 min on 16 vCPUs (Intel Xeon).", "Our DFT code, r²SCAN single point (11 atoms, 36 k-points): 15 s on 4 vCPUs (Intel Xeon).", "Our DFT code, HSE06 single point with band energies (11 atoms, 75 k-points, bands at 8 k-points): 2.6 min on 16 vCPUs (AMD EPYC).", "Our DFT code, r²SCAN single point with band energies (11 atoms, 75 k-points, bands at 4 k-points): 20 s on 4 vCPUs (Intel Xeon).", "Our DFT code, r²SCAN DFPT Γ-point phonons, permittivity and Born charges with their ground state (11 atoms, 5×5×5 k-mesh, 7×7×7 k-mesh for the density and further k-points of its own for the field's response): 3.6 min on 16 vCPUs (Intel Xeon).", "pydefect, finite-size charge corrections, 30 runs: 2 to 3 s each on 4 vCPUs, summing to 64 s.", "Its runs, timed or not, include those on the perfect crystal, and the semilocal search for the defect's structures."]}}